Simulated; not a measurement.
{"formula": "Ag6GaSb", "space_group": "P4/mmm", "property": "optical response and colour of a metal", "method": {"name": "r²SCAN", "program": "dft", "known_error": "In our tests on 21 metals, its reflectance near 633 nm missed the measured one by 4 percentage points in the median, but by 19 to 28 in copper, TiN and AuAl₂, and in an earlier test by 38 in VN."}, "notes": ["The spectrum is that of independent particles, without local fields or spin–orbit coupling. The free electrons' damping isn't calculated, but taken as 0.1 eV. The transitions between bands are smeared by 0.1 eV, and their lifetimes, which would smooth peaks and dips, are left out.", "A reflectance is a flat surface's at normal incidence, and the colour is that of its mirror reflection in daylight. They and ε are means over polarisations. The film is free-standing and has that mean ε, and the sunlight is AM1.5G. The sphere is far smaller than the wavelength, and a value for a range is a mean over photon energy. The dip is the lowest clear local minimum from 390 to 750 nm, and its place is only rough.", "r²SCAN puts the filled d bands of Ag too high, so any transitions from them begin too low, in a true metal by some tenths of an eV.", "The lowest plasmon is taken as the first energy at which ε₁ rises through zero with an ε₂ under 2, or under 5 if that zero is sharp."], "values": {"unscreened_plasma_energy_of_free_electrons_eV": 6.42, "least_unscreened_plasma_energy_over_polarisations_eV": 5.54, "polarisation_of_plasmon_and_onset": "across c", "lowest_plasmon_eV": null, "interband_onset_eV": null, "reflectance_percent": {"450 nm": 63, "550 nm": 59, "633 nm": 67, "650 nm": 69}, "permittivity_at_633_nm": {"ε1": -11, "ε2": 11}, "dip_in_reflectance": {"wavelength_nm": 520, "reflectance_percent": 57}, "interband_ε2": {"0.5 eV": 115, "0.75 eV": 67, "1 eV": 26, "1.25 eV": 16, "1.5 eV": 13, "2 eV": 11, "3 eV": 9.3, "5 eV": 4.5}, "plasmonic_quality_−ε1/ε2_at_633_nm": 0.96, "colour_CIELAB": {"L*": 82, "a*": 6, "b*": -1, "C*": 6}, "sunlight_absorbed_by_an_opaque_piece_percent": 25, "daylight_through_a_10_nm_film_percent": 32, "width_of_hyperbolic_range_eV": 0.0, "absorption_of_a_small_sphere_in_water_um2_per_um3": {"400 to 700 nm": 19, "700 to 1350 nm": 3.0}, "mean_interband_ε2_from_800_to_2500_nm": 41}, "structure": {"cell": {"a": 4.157, "c": 8.402}, "sites": [["Ag", "1a", 0, 0, 0], ["Ag", "1b", 0, 0, 0.5], ["Ag", "4i", 0, 0.5, 0.2364], ["Ga", "1c", 0.5, 0.5, 0], ["Sb", "1d", 0.5, 0.5, 0.5]], "relaxed_in": "r²SCAN", "starting_structure": "a calculated one from the Alexandria database"}, "ground_state": {"method": "r²SCAN", "program": "dft", "energy_above_hull_meV_per_atom": 98, "magnetic_order": "none"}, "notes_on_the_results": {"notes": ["The free electrons' plasma energy is 6.42 eV (6.8 across c and 5.5 along c). The plasmon is given for light polarised across c, where the crystal conducts best. That polarisation's ε₁ first rises through zero at 8.42 eV, but with an ε₂ of 2.4 that is too damped to count as a plasmon. With such a loss a zero counts only if its width is under a fifth of its energy, and this one's width is more than that energy. That polarisation has no plasmon up to 22 eV.", "Up to 8 eV, the mean ε₂ of the transitions between bands has a local peak of 14 at 2.6 eV. For light polarised across c, the ε₂ of the transitions between bands is already over 1 at 0.3 eV, the lowest energy that is looked at, so no onset is given.", "At 633 nm, by axis, ε is −7.9 + 10i across c and −17 + 14i along c. Depending on the polarisation, it reflects 63% across c and 76% along c, a contrast of 13 points.", "The absorption of a small sphere of it in water has no strong, clear peak between 0.5 and 5 eV, but rises to 96 μm² per μm³ by 5 eV. The sphere's plasmon needs ε₁ near −3.5 and a small ε₂."]}, "run_times": {"this_property": ["r²SCAN single point with independent-particle optics (8 atoms, 432 k-points, 116 bands, k·p interpolation between the k-points): 84 s on 4 vCPUs (AMD EPYC)."]}}